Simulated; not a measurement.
{"material": "Ag(001) on Sr-ended SrHfO₃(010) (orthorhombic perovskite structure)", "family": "metal films on oxides and halides", "design": {"metal": "Ag(001)", "substrate": "SrHfO3(010):Sr"}, "interface": "Ag(001) on Sr-ended SrHfO₃(010) (orthorhombic perovskite structure)", "metal_structure": "fcc", "model": "A clean film on a clean face, at 0 K. It is strained to a common cell with at least six of its atoms to a layer, and never to a smaller one or a multiple of that, even where the two lattices match, so it usually meets the face at many different sites. The work of adhesion is the work to part them, or twice the metal's surface energy if that is less. The contact angle follows from it by the Young–Dupré equation.", "method": "r²SCAN+rVV10 with PAW at 450 eV, in the DFT code. The learned potential PET-MAD searched for the face's reconstruction and the film's placing, and DFT relaxed the lowest that it found, with the ceramic's lower half held and the film's outer layers rigid. There is no dipole correction. Each material's crystal and surface energy, and an insulator's band edges, were calculated once beforehand, and aren't among this design's timed runs.", "check_against_measurements": {"summary": "The work of adhesion was compared with published wetting, mostly read at second hand (Harding 1970, Ogino 1973, Li 1992, Gladkikh 2015, and others). Nearly all is of liquid drops, whose works were divided by 0.78, the median ratio of the liquids' measured tensions to the calculated surface energies. On 46 pairs, changes were 0.73 J/m² off, against 0.84 for predicting none, but changes of substrate alone were no better than predicting none, and Fe, Co and Ni on silica came out about 1 J/m² too low. So the least change is supported only for a change of metal. A single contact angle, fitted to all pairs, does better, at 0.60. Pairs that reacted in the laboratory were left out, though some are allowed here, such as Ti on MgO. The angle was not scored, and the height and the barrier are unchecked. Three pairs that were found later, on Y₂O₃ and BaTiO₃, were missed by 0.4 to 0.6 J/m², and leave those figures nearly as they are. Only 16 of the listed crystals were compared, so the rest are unchecked, as are films of Sb, Bi and compounds.", "properties": {"work of adhesion": {"bar": "missed, with an error in a change of 0.73 J/m² where at most 0.45 was allowed, and 73% of signs right where 80% were needed", "least_change_taken_as_resolved": "0.8 J/m²"}}, "failed": {"a work of adhesion's change between two substrates": "an error in a change of 0.68 J/m², against a bar of 0.45 and 0.60 for predicting no change"}}, "known_limit": "The work to part is the strained film's, while the metal's surface energy is the unstrained one. The contact angle, the cap on the work of adhesion and any interface energy therefore mix the two, and may be biased where the strain changes the film's area by over 5%, as it does in this cell. The size of that bias wasn't calculated.", "warnings": ["This face's ending names its highest atoms, or an ionic crystal's highest cation, which needn't make up its whole outer plane."], "caution": "Some of these results are doubtful; see the notes after them.", "work_of_adhesion_J_per_m2": 0.85, "work_to_part_J_per_m2": 0.85, "work_to_part_before_sides_relax_J_per_m2": 0.99, "work_to_part_by_PET_MAD_J_per_m2": 0.63, "given_back_as_sides_relax_J_per_m2": {"film": 0.1, "ceramic": 0.04}, "contact_angle_degrees": 110, "metal_surface_energy_J_per_m2": 1.29, "ceramic_surface_energy_mean_of_both_faces_J_per_m2": 1.52, "first_layer_above_highest_ceramic_atom_angstrom": 2.64, "first_layer_to_nearest_ceramic_atom": {"Ag–Sr": {"least_angstrom": 3.17, "mean_angstrom": 3.3, "film_atoms": 9, "film_atoms_near_the_least": 9, "near_means_within_angstrom": 0.35}, "Ag–O": {"least_angstrom": 2.35, "mean_angstrom": 3.13, "film_atoms": 9, "film_atoms_near_the_least": 4, "near_means_within_angstrom": 0.35}, "Ag–Hf": {"least_angstrom": 4.38, "mean_angstrom": 4.94, "film_atoms": 9, "film_atoms_near_the_least": 4, "near_means_within_angstrom": 0.35}}, "in_the_top_angstrom_of_a_cell_of_the_bare_face": "2 O and 2 Sr", "area_angstrom2": 66.5, "film_principal_strains": [-0.0543, -0.0588], "angle_as_laid_between_film_shortest_in_plane_bond_and_face_shortest_repeat_degrees": 44.9, "k_mesh": [3, 3, 1], "electron_barrier_with_HSE06_edges_eV": 2.96, "ceramic_HSE06_gap_on_its_mesh_eV": 5.88, "barrier_range_over_the_middle_atoms_eV": 0.61, "barrier_definition": "The bulk's HSE06 conduction edge, lined up on the electrostatic potential at the slab's middle atoms, less the slab's r²SCAN+rVV10 Fermi level. The range is the span of those atoms' line-ups. That span is between single sites of a thin, relaxed slab, and isn't the mean's error. In 173 test designs the innermost atoms alone moved the mean by at most about 0.25 eV.", "bulk_HSE06_and_r2SCAN_edges_seconds_on_16_CPUs": 79, "crystals": ["SrHfO₃ is indexed in Pnma, with a = 5.781 Å, b = 8.139 Å, c = 5.754 Å, as DFT relaxed it. It started from the Materials Project's entry mp-3378, which PET-MAD relaxed first."], "structure_relaxed_by_PET_MAD": {"cell_angstrom": [[5.754, 5.781, 0.0], [-5.754, 5.781, 0.0], [0.0, 0.0, 26.766]], "elements": ["Sr", "Sr", "Sr", "Sr", "O", "O", "O", "O", "O", "O", "O", "O", "Hf", "Hf", "Hf", "Hf", "O", "O", "O", "O", "Sr", "Sr", "Sr", "Sr", "O", "O", "O", "O", "O", "O", "O", "O", "Hf", "Hf", "Hf", "Hf", "O", "O", "O", "O", "Ag", "Ag", "Ag", "Ag", "Ag", "Ag", "Ag", "Ag", "Ag", "Ag", "Ag", "Ag", "Ag", "Ag", "Ag", "Ag", "Ag", "Ag", "Ag", "Ag", "Ag", "Ag", "Ag", "Ag", "Ag", "Ag", "Ag", "Ag", "Ag", "Ag", "Ag", "Ag", "Ag", "Ag", "Ag", "Ag"], "positions_angstrom": [[-0.076, 5.961, 11.76], [-0.06, 0.177, 11.686], [-2.825, 3.014, 11.624], [2.975, 3.088, 11.769], [-0.37, 2.768, 11.821], [-0.29, 8.541, 11.822], [-2.526, 5.573, 11.822], [3.209, 5.75, 11.83], [1.661, 7.448, 9.991], [1.68, 1.676, 10.093], [-4.553, 4.566, 10.02], [1.207, 4.567, 10.077], [-2.881, 5.783, 9.827], [2.862, 5.788, 9.814], [0.0, 8.674, 9.816], [0.018, 2.902, 9.823], [-1.21, 1.218, 9.532], [-1.22, 6.995, 9.546], [-1.655, 4.105, 9.507], [4.076, 4.103, 9.569], [2.909, 8.519, 7.725], [-2.844, 8.519, 7.725], [-0.032, 5.629, 7.725], [-0.032, 11.41, 7.725], [2.471, 5.868, 7.725], [-3.282, 5.868, 7.725], [0.405, 8.758, 7.725], [0.405, 2.977, 7.725], [-1.515, 4.258, 6.043], [-1.515, 10.039, 6.043], [4.392, 7.149, 6.042], [-1.362, 7.149, 6.042], [0.056, 8.648, 5.801], [0.056, 2.867, 5.801], [-2.933, 5.758, 5.801], [2.821, 5.758, 5.801], [1.328, 10.22, 5.5], [1.328, 4.439, 5.5], [1.549, 7.33, 5.503], [-4.205, 7.33, 5.503], [-0.62, 14.549, 14.185], [1.182, 12.57, 14.666], [-2.622, 16.524, 14.257], [-2.874, 12.265, 14.168], [-0.86, 10.496, 14.67], [-4.808, 14.282, 14.315], [2.089, 15.335, 14.96], [4.003, 13.429, 14.953], [0.174, 17.274, 14.993], [0.066, 15.218, 16.98], [2.065, 13.359, 17.13], [3.917, 11.365, 17.002], [-2.674, 14.371, 16.197], [-0.795, 12.475, 16.706], [1.176, 10.494, 16.673], [-3.526, 11.6, 16.983], [-1.679, 9.598, 17.12], [0.292, 7.718, 17.032], [0.199, 13.402, 19.228], [2.117, 11.475, 19.228], [-1.718, 15.329, 19.228], [-1.718, 11.475, 19.228], [0.199, 9.548, 19.228], [-3.636, 13.402, 19.228], [2.117, 15.329, 19.228], [4.035, 13.402, 19.228], [0.199, 17.256, 19.228], [0.199, 15.329, 21.266], [2.117, 13.402, 21.266], [4.035, 11.475, 21.266], [-1.718, 13.402, 21.266], [0.199, 11.475, 21.266], [2.117, 9.548, 21.266], [-3.636, 11.475, 21.266], [-1.718, 9.548, 21.266], [0.199, 7.621, 21.266]]}, "structure_relaxed_by_DFT": {"cell_angstrom": [[5.754, 5.781, 0.0], [-5.754, 5.781, 0.0], [0.0, 0.0, 26.766]], "elements": ["Sr", "Sr", "Sr", "Sr", "O", "O", "O", "O", "O", "O", "O", "O", "Hf", "Hf", "Hf", "Hf", "O", "O", "O", "O", "Sr", "Sr", "Sr", "Sr", "O", "O", "O", "O", "O", "O", "O", "O", "Hf", "Hf", "Hf", "Hf", "O", "O", "O", "O", "Ag", "Ag", "Ag", "Ag", "Ag", "Ag", "Ag", "Ag", "Ag", "Ag", "Ag", "Ag", "Ag", "Ag", "Ag", "Ag", "Ag", "Ag", "Ag", "Ag", "Ag", "Ag", "Ag", "Ag", "Ag", "Ag", "Ag", "Ag", "Ag", "Ag", "Ag", "Ag", "Ag", "Ag", "Ag", "Ag"], "positions_angstrom": [[-0.076, 5.957, 11.712], [-0.052, 0.184, 11.641], [-2.825, 3.008, 11.583], [2.977, 3.096, 11.731], [-0.378, 2.78, 11.811], [-0.266, 8.566, 11.824], [-2.539, 5.569, 11.819], [3.211, 5.783, 11.822], [1.65, 7.445, 9.974], [1.67, 1.674, 10.087], [-4.543, 4.566, 10.001], [1.225, 4.562, 10.075], [-2.881, 5.787, 9.815], [2.864, 5.797, 9.8], [0.007, 8.682, 9.806], [0.02, 2.91, 9.811], [-1.224, 1.243, 9.527], [-1.233, 7.018, 9.558], [-1.637, 4.128, 9.506], [4.094, 4.126, 9.572], [2.909, 8.519, 7.725], [-2.844, 8.519, 7.725], [-0.032, 5.629, 7.725], [-0.032, 11.41, 7.725], [2.471, 5.868, 7.725], [-3.282, 5.868, 7.725], [0.405, 8.758, 7.725], [0.405, 2.977, 7.725], [-1.515, 4.258, 6.043], [-1.515, 10.039, 6.043], [4.392, 7.149, 6.042], [-1.362, 7.149, 6.042], [0.056, 8.648, 5.801], [0.056, 2.867, 5.801], [-2.933, 5.758, 5.801], [2.821, 5.758, 5.801], [1.328, 10.22, 5.5], [1.328, 4.439, 5.5], [1.549, 7.33, 5.503], [-4.205, 7.33, 5.503], [-0.634, 14.528, 14.137], [1.189, 12.555, 14.525], [-2.62, 16.506, 14.171], [-2.856, 12.266, 14.121], [-0.858, 10.463, 14.515], [-4.805, 14.266, 14.202], [2.089, 15.328, 14.825], [4.001, 13.42, 14.8], [0.179, 17.268, 14.86], [0.067, 15.222, 16.819], [2.064, 13.368, 16.943], [3.92, 11.378, 16.828], [-2.71, 14.376, 16.185], [-0.817, 12.472, 16.495], [1.151, 10.51, 16.499], [-3.555, 11.582, 16.829], [-1.692, 9.599, 16.928], [0.262, 7.709, 16.853], [0.185, 13.403, 19.006], [2.103, 11.476, 19.006], [-1.733, 15.33, 19.006], [-1.733, 11.476, 19.006], [0.185, 9.549, 19.006], [-3.651, 13.403, 19.006], [2.103, 15.33, 19.006], [4.021, 13.403, 19.006], [0.185, 17.257, 19.006], [0.185, 15.33, 21.044], [2.103, 13.403, 21.044], [4.021, 11.476, 21.044], [-1.733, 13.403, 21.044], [0.185, 11.476, 21.044], [2.103, 9.549, 21.044], [-3.651, 11.476, 21.044], [-1.733, 9.549, 21.044], [0.185, 7.622, 21.044]]}, "notes_on_the_results": {"warnings": ["The first layer's atoms have moved sideways against one another by 0.7 Å in rms, so that layer has turned or rearranged under the rest of the film, and the results are for that structure. In PET-MAD this placing takes 0.63 J/m² to part, against a median of 0.62 for all 16."]}, "run_times": ["search of a film's placings with PET-MAD (76 atoms): 112 s on 16 vCPUs (AMD EPYC).", "r²SCAN+rVV10 relaxation of a slab, 5 runs (36 to 76 atoms): 37 to 252 s each on 16 vCPUs (AMD EPYC, Intel Xeon).", "r²SCAN+rVV10 levels of a slab (76 atoms): 56 s on 16 vCPUs (AMD EPYC)."]}